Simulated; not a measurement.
{"material": "amorphous SiO₂/largely crystalline HfO₂ with an oxide layer of 50% Dy and 50% Ra", "family": "dipole layers between amorphous silica and largely crystalline hafnia", "design": {"dopant": "Dy", "codopant": "Ra", "share": 50}, "added_cations_1e14_per_cm2": {"Dy": 3.63, "Ra": 3.63}, "method": "Learned potentials made this structure. NEP89 quenched the two films, and PET-MAD relaxed them, and then, with every mass set to 25 u, melted the middle of the stack at 5000 K, held it at 3200 K for 4.5 ps, cooled it to 1400 K in 9 ps and then to 100 K, and relaxed it. r²SCAN in our DFT code at 500 eV (PAW, Γ point, dipole correction) then relaxed it for up to 12 steps, towards 0.12 eV/Å. Atoms tagged 0 stayed where the potentials put them, and those tagged 2 moved as one body. The undoped stacks' and crystalline oxides' values were calculated beforehand in our DFT code, with the same PAW files. A threshold shift is the vacuum step of a blank, which is the same stack with a layer of HfO₂, less this stack's. The learned potential is poor for open 4f shells, so it melted Y in place of Dy, and only the DFT relaxation tells the two apart. There Dy is trivalent, with its 4f electrons held in the core, so their levels are left out of the gap.", "check_against_measurements": "This method missed its check: for six elements, differences between mean shifts were 0.32 V off, where 0.25 was allowed and predicting no change gives 0.44. That supports a large change's direction, and not its size. The other quantities are unchecked. Measured with Dy alone, in other stacks: about −0.25 V from a 1 nm cap, of which an unknown share reached the interface (Van Elshocht et al., Journal of Vacuum Science and Technology B 27, 209, 2009). No measured shift was compared for Ra.", "limits": "There is no silicon channel, gate metal or fixed charge, and the layer was put at the interface by hand. The potentials have no explicit long-range electrostatics. PET-MAD's energies favour large dipoles more than r²SCAN's do, so it probably exaggerates differences between layers. The slab's free faces can set its gap. The melt's height is fixed by an assumed volume for each oxide, which the added thickness mostly repeats.", "note": "This is one small glass. Its step scatters from glass to glass by 0.6 to 1.2 V, depending on the layer, so only the mean of many is a prediction. A state's shares are as our DFT code divides it among the atoms, and another division would give other shares.", "caution": "Some of these results are doubtful; see the notes after them.", "zero_of_the_shifts": "The blank only adds HfO₂ to HfO₂, which should shift nothing, yet its vacuum step lies 0.26 ± 0.05 V from that of the stack with no layer, for an unknown cause. So the zero of these shifts is unsure by about that much, and those from the blank were mostly more negative than the measured ones.", "threshold_shift_of_all_cells_V": {"mean": -0.805, "standard_error": 0.084, "cells": 126, "mean_from_the_stack_with_no_layer": -0.534}, "r2SCAN": {"vacuum_step_hafnia_less_silica_eV": 0.347, "slab_gap_eV": 3.67, "highest_filled_state_shares": {"O": 0.95, "Si": 0.0, "Hf": 0.05, "Ra": 0.0, "Dy": 0.0}, "lowest_empty_state_shares": {"O": 0.65, "Si": 0.12, "Hf": 0.05, "Ra": 0.14, "Dy": 0.03}, "threshold_shift_V": -1.402, "largest_force_left_eV_per_angstrom": 0.098, "dopants": {"Dy": {"effective_coordination_number": 5.14, "oxygen_bond_angstrom": 2.234, "share_of_its_oxygens_on_Si": 0.29, "share_of_its_oxygens_on_Hf": 0.71}, "Ra": {"effective_coordination_number": 5.51, "oxygen_bond_angstrom": 2.751, "share_of_its_oxygens_on_Si": 0.19, "share_of_its_oxygens_on_Hf": 0.86}}, "Si_O_Si_bridges": 44, "oxygens_on_one_Si": 8, "O_O_bonds": 0}, "structure_from_the_learned_potentials": {"cell_angstrom": [10.5, 10.5, 30.0], "elements": "O Si O O O Si Si Si Si O O Si O O Si O O Si O O O Si O O O O O Si Si Si O O O O O Si O Si O Si O O O Si Si O O O Si Si O O Si O Si O O O O O O Si O O Si O O O O O O Si Hf O O Hf O Hf O Hf O O Hf O Hf O O O O O Hf Hf Hf O O Hf O O O Hf O Hf O Hf O O O O Hf Hf Hf Hf O Hf O O O Hf O O O O O Hf O Hf O O O O Hf O O O O Hf O O O O O Hf O O O O Ra O O Dy O Ra Ra O Ra Dy O Dy Dy O O O", "tags": "000101101000011110101101111000110100010111000001100111101000011001010111222211211122221111112221221122221111221112222112212122111112211121222211111111111111111111", "positions_angstrom": [[9.705, 2.914, 5.46], [5.353, 4.503, 6.871], [2.316, 9.972, 5.985], [5.876, 3.88, 10.83], [0.91, 6.389, 7.801], [9.689, 7.673, 12.247], [5.952, 0.327, 11.704], [0.956, 6.766, 6.201], [3.863, 6.943, 12.905], [6.154, 0.969, 8.066], [7.594, 1.298, 5.898], [10.492, 2.656, 8.61], [0.578, 3.699, 7.515], [7.543, 0.619, 11.379], [4.614, 2.777, 10.956], [1.636, 7.418, 10.062], [1.874, 9.968, 10.529], [9.18, 1.547, 6.237], [5.295, 10.213, 10.359], [6.654, 5.392, 6.492], [0.732, 4.432, 11.955], [1.956, 8.48, 11.213], [1.204, 1.643, 8.988], [9.402, 6.837, 13.562], [7.677, 8.919, 9.941], [5.284, 1.772, 12.053], [8.736, 3.806, 12.551], [7.882, 5.614, 7.497], [3.874, 9.891, 6.521], [2.011, 6.292, 8.986], [9.113, 6.988, 10.821], [6.596, 6.323, 10.193], [5.508, 2.968, 6.354], [2.714, 5.849, 12.507], [10.183, 0.298, 5.887], [0.75, 9.684, 6.45], [4.953, 0.424, 5.819], [7.859, 7.314, 9.786], [9.308, 1.839, 7.835], [2.249, 4.706, 11.473], [9.853, 0.026, 10.127], [3.339, 3.508, 11.57], [0.666, 5.363, 5.378], [6.073, 1.426, 6.501], [3.725, 6.947, 6.684], [9.153, 5.271, 6.652], [5.13, 4.514, 8.492], [2.201, 4.954, 9.855], [10.043, 3.325, 11.71], [10.303, 4.247, 6.194], [4.221, 5.457, 6.226], [9.923, 3.153, 10.081], [0.844, 0.09, 9.425], [0.485, 1.018, 14.964], [6.311, 4.834, 9.571], [3.804, 10.355, 8.085], [0.189, 2.023, 12.528], [2.442, 7.147, 5.748], [4.506, 8.368, 6.446], [0.769, 9.697, 8.083], [0.193, 8.203, 5.984], [8.55, 9.946, 10.85], [10.479, 0.666, 17.604], [7.91, 7.113, 8.147], [4.909, 0.551, 9.035], [3.391, 8.241, 11.956], [7.689, 4.542, 8.718], [4.314, 1.968, 9.613], [3.37, 6.848, 8.28], [5.328, 3.361, 14.69], [8.901, 9.145, 12.241], [1.122, 2.11, 13.927], [0.877, 6.612, 24.183], [0.868, 2.61, 22.615], [0.876, 5.135, 22.799], [4.375, 1.358, 24.196], [2.628, 1.5, 19.88], [4.358, 8.209, 20.394], [2.626, 5.461, 24.616], [0.952, 2.523, 20.485], [0.514, 3.284, 18.576], [9.565, 8.801, 20.899], [6.124, 4.021, 23.089], [6.126, 0.21, 24.622], [0.873, 1.355, 24.195], [7.872, 10.388, 22.801], [6.245, 3.78, 21.002], [5.83, 6.75, 20.348], [2.613, 9.135, 20.997], [8.852, 2.68, 15.96], [0.246, 2.378, 16.657], [4.238, 2.606, 20.474], [7.875, 6.611, 24.186], [4.371, 7.859, 22.608], [0.875, 10.39, 22.794], [3.952, 2.042, 15.406], [2.623, 2.652, 24.57], [7.87, 2.611, 22.61], [5.301, 6.279, 12.713], [9.585, 10.224, 19.187], [6.127, 7.901, 24.563], [7.874, 1.36, 24.194], [4.376, 10.386, 22.807], [2.625, 4.02, 23.094], [9.558, 3.733, 20.821], [7.73, 3.693, 18.812], [5.855, 1.444, 20.059], [6.511, 9.32, 15.839], [6.124, 9.273, 23.091], [9.624, 9.276, 23.08], [7.675, 7.902, 20.498], [4.997, 9.202, 14.655], [7.925, 9.0, 18.785], [4.375, 6.606, 24.191], [2.618, 7.904, 24.561], [9.617, 2.656, 24.572], [7.87, 7.861, 22.601], [1.108, 7.771, 20.403], [6.186, 9.178, 20.995], [9.626, 5.466, 24.613], [4.374, 5.135, 22.8], [0.445, 6.036, 19.689], [9.625, 7.906, 24.551], [6.206, 5.066, 19.374], [4.371, 2.607, 22.61], [2.623, 9.272, 23.086], [0.746, 3.489, 14.764], [7.494, 5.04, 14.933], [2.911, 6.996, 19.671], [9.818, 5.218, 16.936], [9.6, 4.847, 18.942], [9.626, 0.212, 24.611], [6.125, 5.46, 24.614], [8.084, 1.086, 18.833], [2.449, 2.456, 16.635], [7.825, 2.348, 20.393], [2.62, 0.209, 24.614], [3.823, 0.02, 15.364], [7.874, 5.138, 22.798], [0.877, 7.86, 22.597], [6.122, 2.652, 24.565], [9.623, 4.023, 23.094], [8.119, 6.231, 19.374], [0.606, 8.848, 18.823], [4.487, 3.986, 19.067], [5.861, 9.911, 13.005], [2.501, 10.273, 17.807], [5.528, 1.69, 16.807], [0.73, 8.203, 12.24], [9.594, 4.886, 14.619], [3.872, 7.552, 14.432], [7.789, 7.182, 16.7], [8.457, 0.51, 14.421], [6.065, 5.421, 17.411], [2.633, 5.275, 17.79], [6.221, 0.134, 18.291], [4.676, 9.144, 18.676], [6.42, 4.526, 13.193], [6.817, 3.52, 16.514], [9.92, 1.138, 20.575], [2.519, 3.787, 21.022], [2.703, 2.013, 13.77]]}, "structure_after_r2SCAN": {"cell_angstrom": [10.5, 10.5, 30.0], "elements": "O Si O O O Si Si Si Si O O Si O O Si O O Si O O O Si O O O O O Si Si Si O O O O O Si O Si O Si O O O Si Si O O O Si Si O O Si O Si O O O O O O Si O O Si O O O O O O Si Hf O O Hf O Hf O Hf O O Hf O Hf O O O O O Hf Hf Hf O O Hf O O O Hf O Hf O Hf O O O O Hf Hf Hf Hf O Hf O O O Hf O O O O O Hf O Hf O O O O Hf O O O O Hf O O O O O Hf O O O O Ra O O Dy O Ra Ra O Ra Dy O Dy Dy O O O", "tags": "000101101000011110101101111000110100010111000001100111101000011001010111222211211122221111112221221122221111221112222112212122111112211121222211111111111111111111", "positions_angstrom": [[9.705, 2.914, 5.46], [5.353, 4.503, 6.871], [2.316, 9.972, 5.985], [5.89, 3.82, 10.765], [0.91, 6.389, 7.801], [9.647, 7.692, 12.236], [5.948, 0.322, 11.679], [0.956, 6.766, 6.201], [3.781, 6.92, 12.848], [6.154, 0.969, 8.066], [7.594, 1.298, 5.898], [10.492, 2.656, 8.61], [0.578, 3.699, 7.515], [7.522, 0.648, 11.333], [4.596, 2.764, 10.921], [1.626, 7.432, 10.035], [1.85, 9.978, 10.524], [9.18, 1.547, 6.237], [5.28, 10.195, 10.339], [6.654, 5.392, 6.492], [0.686, 4.376, 11.879], [1.918, 8.487, 11.201], [1.204, 1.643, 8.988], [9.328, 6.883, 13.553], [7.658, 8.931, 9.923], [5.241, 1.749, 12.014], [8.626, 3.884, 12.388], [7.882, 5.614, 7.497], [3.874, 9.891, 6.521], [2.011, 6.292, 8.986], [9.097, 7.002, 10.802], [6.583, 6.322, 10.17], [5.508, 2.968, 6.354], [2.603, 5.863, 12.452], [10.183, 0.298, 5.887], [0.75, 9.684, 6.45], [4.953, 0.424, 5.819], [7.844, 7.328, 9.785], [9.308, 1.839, 7.835], [2.197, 4.682, 11.443], [9.822, 0.031, 10.085], [3.376, 3.572, 11.521], [0.666, 5.363, 5.378], [6.073, 1.426, 6.501], [3.725, 6.947, 6.684], [9.153, 5.271, 6.652], [5.13, 4.514, 8.492], [2.17, 4.942, 9.82], [9.935, 3.336, 11.627], [10.303, 4.247, 6.194], [4.221, 5.457, 6.226], [9.856, 3.204, 9.994], [0.822, 0.096, 9.429], [0.382, 0.926, 14.763], [6.315, 4.829, 9.566], [3.804, 10.355, 8.085], [0.004, 1.968, 12.346], [2.442, 7.147, 5.748], [4.506, 8.368, 6.446], [0.769, 9.697, 8.083], [0.193, 8.203, 5.984], [8.527, 9.966, 10.837], [10.088, 0.612, 17.252], [7.91, 7.113, 8.147], [4.909, 0.551, 9.035], [3.352, 8.258, 11.932], [7.689, 4.542, 8.718], [4.284, 1.962, 9.576], [3.37, 6.848, 8.28], [5.102, 3.383, 14.476], [8.877, 9.168, 12.217], [0.952, 2.041, 13.73], [0.529, 6.59, 23.848], [0.52, 2.588, 22.28], [0.529, 5.113, 22.464], [4.027, 1.336, 23.861], [2.289, 1.453, 19.538], [3.993, 8.2, 20.055], [2.278, 5.439, 24.28], [0.644, 2.451, 20.179], [0.188, 3.239, 18.307], [9.208, 8.797, 20.583], [5.776, 3.999, 22.754], [5.779, 0.187, 24.287], [0.525, 1.332, 23.86], [7.525, 10.366, 22.466], [5.913, 3.764, 20.677], [5.474, 6.746, 19.972], [2.259, 9.136, 20.669], [8.667, 2.688, 15.668], [0.032, 2.351, 16.431], [3.897, 2.565, 20.133], [7.527, 6.588, 23.851], [4.023, 7.836, 22.273], [0.527, 10.368, 22.459], [3.734, 2.061, 15.194], [2.276, 2.629, 24.235], [7.522, 2.589, 22.275], [5.204, 6.278, 12.573], [9.238, 10.194, 18.885], [5.779, 7.879, 24.228], [7.526, 1.337, 23.859], [4.028, 10.364, 22.472], [2.277, 3.997, 22.759], [9.22, 3.702, 20.522], [7.418, 3.666, 18.504], [5.531, 1.417, 19.758], [6.227, 9.368, 15.791], [5.776, 9.251, 22.756], [9.276, 9.253, 22.745], [7.32, 7.879, 20.167], [4.817, 9.208, 14.515], [7.591, 8.97, 18.465], [4.027, 6.584, 23.856], [2.27, 7.882, 24.226], [9.269, 2.633, 24.237], [7.522, 7.839, 22.266], [0.771, 7.766, 20.08], [5.842, 9.165, 20.653], [9.278, 5.444, 24.278], [4.026, 5.112, 22.465], [0.117, 6.0, 19.465], [9.277, 7.884, 24.216], [5.87, 5.043, 19.039], [4.023, 2.585, 22.275], [2.275, 9.25, 22.751], [0.553, 3.42, 14.549], [7.325, 5.003, 14.768], [2.55, 7.01, 19.336], [9.632, 5.206, 16.71], [9.288, 4.828, 18.713], [9.278, 0.189, 24.276], [5.777, 5.437, 24.279], [7.754, 1.066, 18.52], [2.225, 2.44, 16.405], [7.466, 2.319, 20.08], [2.272, 0.187, 24.279], [3.594, 0.038, 15.041], [7.526, 5.116, 22.463], [0.529, 7.838, 22.262], [5.774, 2.63, 24.23], [9.275, 4.001, 22.76], [7.796, 6.2, 19.084], [0.222, 8.795, 18.486], [4.182, 3.926, 18.737], [5.871, 9.89, 12.96], [2.131, 10.138, 17.387], [5.274, 1.668, 16.544], [0.697, 8.19, 12.216], [9.423, 4.842, 14.497], [3.77, 7.493, 14.374], [7.565, 7.148, 16.428], [8.365, 0.295, 14.549], [5.782, 5.361, 17.093], [2.256, 5.178, 17.573], [5.898, 0.048, 18.007], [4.301, 9.128, 18.351], [6.278, 4.494, 13.066], [6.607, 3.467, 16.293], [9.597, 1.098, 20.266], [2.186, 3.748, 20.682], [2.526, 2.007, 13.503]]}, "notes_on_the_results": {"known_limit": "Where our DFT code holds a lanthanide's 4f shell in the core, it uses pslibrary's PAW files with an added f projector. That projector was set by agreement with VASP, so a repeat in VASP isn't wholly independent. "}, "run_times": ["melt and quench of 2 cells with the learned potential PET-MAD, 64 runs (162 atoms): 3,016 to 5,166 s each on 4 vCPUs (AMD EPYC, Intel Xeon).", "r²SCAN relaxation in our DFT code, 126 runs (162 atoms): 286 to 3,027 s each on 16 vCPUs (AMD EPYC, Intel Xeon).", "HSE06 single point in our DFT code, 4 runs (162 atoms): 567 to 840 s each on 16 vCPUs (AMD EPYC)."]}